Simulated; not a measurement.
{"formula": "Sc6PN2S3", "space_group": "C2/m", "property": "plasma frequency and Fermi velocity", "method": {"name": "r²SCAN", "program": "The DFT code and BoltzTraP2 26.3.1", "known_error": "In our tests on 28 metals, its plasma frequencies missed the measured ones by 13% in the median and were mostly too high, most of all in the magnets Fe and FeSn, at 1.7 and 2.6 times the measured."}, "notes": ["BoltzTraP2 interpolated the bands from 826 irreducible k-points. The sums over the Fermi surface are at 300 K, without spin–orbit coupling. The plasma frequency is Drude's, unscreened. All electrons are taken to have one mean free path λ, which isn't calculated. Correlations that make electrons heavier are left out."], "structure": {"cell": {"a": 15.539, "b": 3.493, "c": 7.179, "beta": 104.7}, "sites": [["Sc", "4i", 0.1704, 0, 0.1244], ["Sc", "4i", 0.1798, 0, 0.5614], ["Sc", "4i", 0.4804, 0, 0.7406], ["P", "2a", 0, 0, 0], ["N", "4i", 0.3288, 0, 0.6603], ["S", "2c", 0, 0, 0.5], ["S", "4i", 0.3367, 0, 0.1693]], "relaxed_in": "r²SCAN", "starting_structure": "a calculated one from the Alexandria database"}, "values": {"plasma_frequency_eV": 2.86, "rms_fermi_velocity_1e5_m_per_s": 4.21, "resistivity_times_mean_free_path_1e-16_ohm_m2": 27.2, "lowest_plasma_frequency_eV": 2.57, "highest_plasma_frequency_eV": 3.26, "resistivity_times_mean_free_path_along_best_axis_1e-16_ohm_m2": 20.3, "resistivity_times_mean_free_path_along_worst_axis_1e-16_ohm_m2": 34.7}, "ground_state": {"method": "r²SCAN", "program": "dft", "energy_above_hull_meV_per_atom": 88, "magnetic_order": "none"}, "notes_on_the_results": {"notes": ["The plasma frequency is 3.26 eV along b, 2.69 at 26° from [101] and 2.57 at 15° from [10−1], with a root mean square of 2.86. On their own k-mesh, these sums have 0.28 states per eV and atom at the Fermi level.", "The resistivity times λ is 20.3 × 10⁻¹⁶ Ω m² along b, 31.1 at 10° from [101] and 34.7 at 22° from c, with a harmonic mean of 27.2."]}, "run_times": {"this_property": ["r²SCAN single point with band energies, 5 runs (12 atoms, 288 k-points): from 11 s (bands at 128 k-points) to 22 s (bands at 826 k-points) on 16 vCPUs, summing to 81 s.", "BoltzTraP2, band interpolation and Boltzmann transport, 3 runs (12 atoms, 3 bands): from 3 s (128 irreducible k-points) to 4 s (826 irreducible k-points) on 4 vCPUs (AMD EPYC), summing to 10 s.", "Together these used 22 vCPU-minutes."]}}